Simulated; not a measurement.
{"formula": "LaAcO2Te", "space_group": "I4mm", "property": "band gap under pressure", "method": {"name": "r²SCAN, from cells of slightly less and more volume with the shape and atoms relaxed, at 0 K", "program": "dft", "known_error": "In our tests of r²SCAN on nine mostly stiff crystals without moments, the gap's dE/d ln V was on average 1.0 eV from the measured one and its dE/dP 7 meV per GPa, though a soft crystal's error per GPa can be many times that."}, "notes": ["The slopes leave out spin–orbit coupling, which can change them.", "The remaining notes are on the crystal's structure and ground state.", "The gap in r²SCAN is typically 20 to 30% too narrow, by our tests.", "With spin–orbit coupling a gap in r²SCAN is usually too narrow, so it needn't be nearer the real one than the gap without."], "structure": {"cell": {"a": 4.194, "c": 13.407}, "sites": [["La", "2a", 0, 0, 0], ["Ac", "2a", 0, 0, 0.3165], ["O", "4b", 0, 0.5, 0.4134], ["Te", "2a", 0, 0, 0.6572]], "relaxed_in": "r²SCAN", "starting_structure": "a calculated one from the Alexandria database"}, "values": {"gap_slope_with_pressure_meV_per_GPa": 18.9, "gap_slope_with_log_volume_eV": -1.27, "least_direct_gap_slope_with_log_volume_eV": -1.08, "hydrostatic_bulk_modulus_GPa": 67.3}, "ground_state": {"method": "r²SCAN", "program": "dft", "energy_above_hull_meV_per_atom": 6, "band_gap_eV": 2.55, "band_gap_with_spin_orbit_eV": 2.32, "magnetic_order": "none"}, "notes_on_the_results": {"notes": ["With 2% less and more volume (steps of 0.02 in ln V), and the shape and atoms relaxed, the pressure changes by +1.40 and −1.29 GPa, which is a bulk modulus of 67.3 GPa. Each 1% of volume changes a by 0.27% and c by 0.46%.", "The r²SCAN gap changes by +24 meV when squeezed and by −26 meV when stretched, so dE/d ln V is −1.27 eV and dE/dP is 18.9 meV per GPa.", "The least direct gap changes by +21 meV when squeezed and by −23 meV when stretched, so its dE/d ln V is −1.08 eV and its dE/dP is 16.0 meV per GPa."]}, "run_times": {"this_property": ["r²SCAN relaxation in a fixed cell, 5 runs (5 atoms, 400 k-points): from 17 s (3 steps) to 35 s (5 steps) on 4 vCPUs (AMD EPYC), summing to 2.1 min.", "r²SCAN single point with band energies, 3 runs (5 atoms, 72 k-points, bands at 41 k-points): 5 to 6 s each on 4 vCPUs (AMD EPYC), summing to 17 s.", "Together these used 9.6 vCPU-minutes."]}}